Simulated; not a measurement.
{"formula": "CoC8O4F4·4H2O", "space_group": "P-1", "property": "magnetic ground state among collinear orders", "method": {"name": "r²SCAN+U+rVV10 (U = 2.3 eV on Co)", "program": "dft", "known_error": "On oxides and halides with a U in our tests, it told rightly whether a magnet has a net moment or is an antiferromagnet in 158 of 184, missed measured ordered moments by 0.3 μB on average, and gave an order to 10 of 11 that really have none. Its competing phases and elements may have used one too. Put on one zero, their energies agreed within 0.13 meV per atom in nine of ten, but about one magnetic run in fifty ended in another state."}, "notes": ["The moments are spins alone, and a site's is that within a sphere whose radius is about 0.4 of its atom's shortest bond.", "In our tests on oxides, the gap in r²SCAN with a U missed measured ones by 0.5 eV on average, and was about as often too wide as too narrow."], "caution": "Some of these results are doubtful; see the notes after them.", "values": {"magnetic_order": "ferromagnetic", "kind_of_order_is_decided_in_this_method": false, "net_moment_μB_per_formula_unit": 3.0, "magnetisation_T": 0.13, "site_moments_μB": {"Co": 2.64}, "list_of_orders": [{"order": "spins opposed in all of the Co–Co pairs at 5.05 Å, none at 6.43 Å and none at 9.00 Å", "energy_meV_per_magnetic_atom": -0.3}, {"order": "spins opposed in all of the Co–Co pairs at 5.05 Å, none at 6.43 Å and all at 9.00 Å", "energy_meV_per_magnetic_atom": -0.3}, {"order": "spins opposed in none of the Co–Co pairs at 5.05 Å, all at 6.43 Å and none at 9.00 Å", "energy_meV_per_magnetic_atom": -0.3}, {"order": "spins opposed in none of the Co–Co pairs at 5.05 Å, all at 6.43 Å and all at 9.00 Å", "energy_meV_per_magnetic_atom": -0.3}, {"order": "parallel spins", "energy_meV_per_magnetic_atom": 0}]}, "structure": {"cell": {"a": 5.054, "b": 6.43, "c": 9.004, "alpha": 73.03, "beta": 91.15, "gamma": 74.65}, "sites": [["Co", "1a", 0, 0, 0], ["H", "2i", 0.1611, 0.174, 0.2119], ["H", "2i", 0.188, 0.5882, 0.0853], ["H", "2i", 0.3152, 0.6545, 0.9283], ["H", "2i", 0.4255, -0.0003, 0.1793], ["C", "2i", 0.1845, 0.3652, 0.7625], ["C", "2i", 0.3428, 0.4364, 0.6259], ["C", "2i", 0.3824, 0.3262, 0.5127], ["C", "2i", 0.4614, 0.6128, 0.6085], ["O", "2i", 0.0221, 0.5192, 0.8025], ["O", "2i", 0.2273, 0.1549, 0.8262], ["O", "2i", 0.2244, 0.0395, 0.1792], ["O", "2i", 0.2936, 0.6901, 0.0254], ["F", "2i", 0.264, 0.163, 0.5161], ["F", "2i", 0.4339, 0.7263, 0.7134]], "relaxed_in": "r²SCAN+U+rVV10 (U = 2.3 eV on Co)", "starting_structure": "a measured one from the Crystallography Open Database"}, "ground_state": {"method": "r²SCAN+U+rVV10", "program": "dft", "energy_above_hull_meV_per_atom": 202}, "notes_on_the_results": {"notes": ["By their coarse meshes of k-points, the list's energies can be several meV off.", "The lowest orders that were compared lie within 1 meV per magnetic atom of each other, so in this method the crystal would order only below about 10 K, if at all, unless other pairs of spins couple more strongly.", "Its volume ends 7% smaller than in the measured structure from which it began. The calculation leaves out thermal and zero-point expansion.", "The magnetic order is undecided, since the lowest states are too close to rank with confidence. One of them has opposed spins and no net moment, and the values are for another.", "No state is clearly lower than this one, of those found from nine collinear starts. The list's distances and energies, per Co, are from rougher runs with fewer k-points, on the structure relaxed from parallel spins. With the full k-points, and relaxed only where that promised a gain, the best other state lies 0.3 meV per Co lower. That is so slight that parallel spins are shown by convention. The list leaves out further states, from 0.0 up.", "The electrons with a U may settle in several states, and this is the lowest that a search found in this cell."]}}